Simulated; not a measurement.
{"formula": "BaAg2BiSb", "space_group": "P4/nmm", "property": "Mössbauer parameters", "of": {"nucleus": "121Sb"}, "method": {"name": "r²SCAN+rVV10", "program": "dft", "known_error": "In our tests its isomer shifts missed 16 measured ones by 0.5 mm/s on average, and its quadrupole couplings missed 83 measured ones of various elements, three of them Sb's, by 10% in the median."}, "notes": ["The parameters are for atoms at rest. Velocities are for the γ ray of 37.13 keV. The coupling is eQVzz, for the ground level's tabulated quadrupole moment Q of −543 mb (Stone, IAEA, INDC(NDS)-0833, 2021).", "The isomer shift is against InSb, from the density at the nucleus by a straight line that is fitted to the measured shifts of 16 sites. In our tests that line put InSb itself at +0.47 mm/s, and not at zero. How well it ranks similar crystals hasn't been tested.", "Spin–orbit coupling is left out, which can move the gradients at and beside Bi and Sb. In our tests it moved some heavy elements' by next to nothing, and Bi's in Bi₂Se₃ by over half."], "caution": "Some of these results are doubtful; see the notes after them.", "values": {"sites": {"Sb": {"isomer_shift_mm_per_s": 1.19, "quadrupole_coupling_mm_per_s": -1.92, "Vzz_1e21_V_per_m2": 4.37, "asymmetry": 0, "Vzz_axis": "along c (towards a neighbouring Ag)"}}}, "structure": {"origin_choice": 2, "cell": {"a": 4.825, "c": 11.917}, "sites": [["Ba", "2c", 0.25, 0.25, 0.2332], ["Ag", "2a", 0.75, 0.25, 0], ["Ag", "2c", 0.25, 0.25, 0.6448], ["Bi", "2b", 0.75, 0.25, 0.5], ["Sb", "2c", 0.25, 0.25, 0.8713]], "relaxed_in": "r²SCAN+rVV10", "starting_structure": "a calculated one from the Open Quantum Materials Database"}, "ground_state": {"method": "r²SCAN+rVV10", "program": "dft", "energy_above_hull_meV_per_atom": 0, "magnetic_order": "none"}, "notes_on_the_results": {"notes": ["At Sb, a coarser mesh of k-points changes the quadrupole coupling by 0.12 mm/s.", "By Löwdin's projections, Sb's valence shell holds 1.61 s and 4.02 p electrons, of which the p orbital along the axis of Vzz holds 1.33 electrons, and the two across it 1.35 each on average. These counts move charge from anions to cations, so they compare only between sites with like neighbours, and to about 0.03 electron. In our tests an imbalance of under 0.2 electron followed the gradient poorly. In a few test crystals an s electron was worth about −19 mm/s of shift, and a p electron +1."]}, "run_times": {"this_property": ["r²SCAN+rVV10 single point with electric field gradients, 2 runs (10 atoms): 12 s (1,440 k-points) and 17 s (726 k-points) on 16 vCPUs (AMD EPYC).", "r²SCAN+rVV10 single point (10 atoms, 300 k-points): 36 s on 4 vCPUs (AMD EPYC).", "Together these used 10 vCPU-minutes."]}}